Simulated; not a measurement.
{"formula": "CrMoO4", "space_group": "Cmmm", "property": "refractive index and optical absorption", "method": {"name": "r²SCAN+U by independent particles, moved to HSE06's gap, without excitons, local fields, phonons or spin–orbit coupling", "program": "dft", "known_error": "We have no test on magnets, and in our tests on 54 other crystals with direct gaps over 1.2 eV, it missed the refractive index measured below the gap by 3% on average."}, "notes": ["Those differ slightly, which adds to the error of any difference between the runs, and can by itself fail a check.", "The onsets share the error of HSE06's gap. In our tests on 44 magnetic insulators of 3d metals, HSE06 missed the measured gap, mostly an edge of absorption, by 0.7 eV on average, and was usually too wide.", "Coordinates of k are in the reciprocal axes of the conventional cell.", "The remaining notes are on the crystal's structure and ground state.", "The gap in r²SCAN+U may be too narrow, but a U on Mo or W can also open a gap in a crystal that is really a metal.", "r²SCAN+U can choose the wrong magnetic order, or give one to a crystal that really has none."], "caution": "Some of these results are doubtful; see the notes after them.", "values": {"refractive_index_at_long_wavelengths": 2.6, "electronic_permittivity": 6.77, "refractive_index_at_589_nm": 2.83, "refractive_index_at_589_nm_by_polarisation": {"along a": 3.15, "along b": 2.59, "along c": 2.72}, "birefringence_at_long_wavelengths": 0.378, "birefringence_at_589_nm": 0.56, "abbe_number": null, "onset_of_direct_absorption_at_1_per_μm_eV": 1.61, "onset_above_band_gap_eV": 0.78, "onset_of_direct_absorption_at_10_per_μm_eV": 2.73, "direct_absorption_at_589_nm_per_μm": 1.7, "efficiency_of_an_ideal_solar_cell_0.5_μm_thick_by_direct_absorption_percent": 11.9}, "structure": {"cell": {"a": 6.363, "b": 6.484, "c": 3.079}, "sites": [["Cr", "2a", 0, 0, 0], ["Mo", "2c", 0.5, 0, 0.5], ["O", "4h", 0.1997, 0, 0.5], ["O", "4i", 0, 0.3033, 0]], "relaxed_in": "r²SCAN+U (U = 1 eV on Cr and 2.7 eV on Mo)", "starting_structure": "a calculated one from the Materials Project"}, "ground_state": {"method": "r²SCAN+U", "program": "dft", "energy_above_hull_meV_per_atom": 0, "magnetic_order": "ferromagnetic"}, "notes_on_the_results": {"notes": ["Every transition is moved up by 1.07 eV, which makes the least direct gap 1.34 eV, as in HSE06. The band gap in HSE06 is 0.82 eV, and without phonons nothing is absorbed between the two.", "The transition across r²SCAN+U's least direct gap, at the zone-boundary point k = (0, 1, 0), is forbidden or nearly so: its Kane energy 2|p|²/m is under 0.01 eV. The first transition at that point whose mean Kane energy is 1 eV or more lies 2.83 eV higher.", "Some polarisation reaches 1 per μm at 1.43 eV, and at 2.20 eV all of them do, a spread of 0.77 eV. By axis, it is first reached at 2.20 eV along a, 1.70 eV along b and 1.43 eV along c.", "Up to 8 eV, the mean ε₂, smoothed, has peaks of 6.2 at 3.4 eV, 7.9 at 5.2 eV and 6.0 at 7.8 eV.", "Light of 589 nm lies above the direct gap, so the index there is the real part of a complex one, which we haven't tested and which can change fast with the wavelength. The mean index rises by 0.2725 from 656 to 486 nm, for an Abbe number of 6.7, which doesn't count, since the crystal absorbs at or near those wavelengths.", "Sunlight (AM1.5G) offers 53.1 mA/cm² above the band gap of 0.82 eV, of which a film 500 nm thick on a mirror, with no reflection at its front, absorbs 25.1 by direct transitions. With only the radiative loss of a perfect absorber with that gap, a film's efficiency would be 11.9%. With so indirect a gap a real film also absorbs with a phonon's help, as silicon does, and could be far more efficient. That is as uncertain as the absorption near the edge.", "The shift exceeds the gap that it corrects, so the strength of the absorption near the edge is uncertain. Where that absorption is strong, the index is uncertain too, even at long wavelengths. In a magnet one shift for all transitions is crude, and those within an ion's own shell, which colour many such crystals, are missing.", "HSE06 can hold up moments and open a false gap in a compound of a 4d or 5d metal that is really a metal, as many ruthenates and molybdates are.", "The remaining notes are on the crystal's structure and ground state.", "A U works against bonds between atoms of Mo or W, and favours moments in their place: in our tests with r²SCAN, it removed the pairs of MoO₂'s measured structure, and took the real La₂Mo₂O₇ from 9 to 67 meV per atom above the hull. Here such atoms have moments and lie near enough to bond, so those moments, the structure and any gap may be false, and the crystal may seem more stable than it is."]}, "run_times": {"this_property": ["HSE06 single point with band energies (6 atoms, 128 k-points, bands at 1 k-point, spin-polarised): 12 s on 16 vCPUs (AMD EPYC).", "PBEsol+U single point, 2 runs (6 atoms, 54 k-points, spin-polarised): 5 s each on 4 vCPUs (AMD EPYC).", "PBEsol+U search for the lowest filling of the orbitals (6 atoms, 54 k-points, spin-polarised, light settings): 13 s on 4 vCPUs (AMD EPYC).", "HSE06 single point with band energies (6 atoms, 128 k-points, bands at 1 k-point, spin-polarised): 37 s on 16 vCPUs (AMD EPYC).", "r²SCAN+U single point with independent-particle optics, 2 runs (6 atoms, 576 k-points, spin-polarised): 26 s (1 k-point for the optics, 18 empty bands) and 3.6 min (26 empty bands) on 4 vCPUs (AMD EPYC).", "Together these used 31 vCPU-minutes."]}}